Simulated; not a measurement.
{"formula": "Ca3Rh4Sn4", "space_group": "I-43m", "property": "Bader charges", "method": {"name": "r²SCAN, with Bader's analysis of the density", "program": "our DFT code", "known_error": "In our tests on over 100 crystals, our DFT code's and VASP's mean charges of an element differed by 0.01 e in the median, and by about 0.3 e at most, in perchlorates, where our DFT code's match a calculation with all the electrons."}, "notes": ["A Bader charge is not an oxidation state: in a salt it's usually smaller, and in an alloy it also counts how the atoms share the space.", "Our own script averages the atoms' charges, and gives any maximum of the density on a bond between two like atoms of a non-metal or metalloid to those atoms.", "Electrons between the atoms, as in an electride, count as an atom's unless the density has a maximum there.", "The values leave out spin–orbit coupling."], "values": {"mean_charges_e": {"Ca": 1.42, "Rh": -0.98, "Sn": -0.08}, "mean_basin_volumes_Å3": {"Ca": 15.7, "Rh": 23.4, "Sn": 28.4}}, "structure": {"cell": {"a": 7.984}, "sites": [["Ca", "6b", 0, 0.5, 0.5], ["Rh", "8c", 0.1277, 0.1277, 0.1277], ["Sn", "8c", 0.3095, 0.3095, 0.3095]], "relaxed_in": "r²SCAN", "starting_structure": "a calculated one, made by putting other elements into a structure from the Materials Project or the Crystallography Open Database and relaxing it with the learned potential PET-OMat"}, "ground_state": {"method": "r²SCAN", "program": "our DFT code", "energy_above_hull_meV_per_atom": 19, "magnetic_order": "none"}, "run_times": {"this_property": ["Our DFT code, r²SCAN single point with Bader charges (11 atoms, 7×7×7 k-mesh): 29 s on 4 vCPUs (AMD EPYC)."]}}